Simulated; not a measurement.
{"formula": "CaCuSF", "space_group": "P4/nmm", "property": "point defect", "of": {"defect": "Nd on Ca's site"}, "method": {"name": "r²SCAN supercell at one k-point, searched from several starting structures in PBEsol, corrected for its size, and set against HSE06's band edges, with the 4f electrons of Nd held in the core, as many as Nd³⁺ has", "program": "VASP 6.6.1, with our DFT code for the band edges and the permittivity, and pydefect 0.10.1 for the correction", "known_error": "This sort of defect wasn't checked systematically, but donors' levels deeper than 0.1 eV were 0.4 eV from measured ones on average, and anion vacancies' 0.6 eV; any level at which the 4f shell of Nd gains or loses an electron is missing, and so is any charge that needs one; formation energies were 0.5 eV off for Schottky and Frenkel pairs, nearly all in halides, and a like calculation of neutral oxygen vacancies was 0.8 eV off."}, "notes": ["Charges from +1 to −1 were calculated, in a supercell of 64 atoms whose images lie 10.7 Å apart. There, at one mean-value k-point, away from Γ, VASP relaxed eight defect structures with PBEsol, and then, with r²SCAN, the best at each charge that the defect held. A relaxation stops, often at its first step in the second functional, once it is predicted to gain under 4 meV more in the first or 8 meV in the second, and that gain is counted. One that runs out of steps may have up to 50 meV left. The size correction (after Kumagai and Oba) uses a static permittivity of 12.2 to 14.8 by axis.", "The remaining notes are on the crystal's structure and ground state.", "r²SCAN puts Cu's and Ag's filled d levels too high, so such a compound's gap is typically 0.6 to 1.1 eV too narrow, and can close."], "caution": "Some of these results are doubtful; see the notes after them.", "structure": {"origin_choice": 2, "cell": {"a": 3.784, "c": 8.382}, "sites": [["Ca", "2c", 0.25, 0.25, 0.3402], ["Cu", "2a", 0.75, 0.25, 0], ["S", "2c", 0.25, 0.25, 0.8247], ["F", "2b", 0.75, 0.25, 0.5]], "relaxed_in": "r²SCAN", "starting_structure": "a calculated one, made by putting other elements into a structure from the Materials Project or the Crystallography Open Database and relaxing it with the learned potential PET-OMat"}, "values": {"host_band_gap_eV": 2.9, "stable_charges": [1, 0], "further_charges_may_be_stable": true, "transition_levels": [{"charges": "+1/0", "above_valence_band_eV": null, "below_conduction_band_eV": null}], "formation_energy_with_fermi_level_at_valence_band_top_eV": {"+1": -0.49, "0": null, "-1": 5.07}, "formation_energy_with_fermi_level_in_mid_gap_eV": 0.96, "growth_for_these_energies": {"favours_the_defect": "most", "chemical_potentials_from_elements_at_0_K_eV": {"Nd": -5.18, "Ca": -4.25}, "in_equilibrium_with": ["elemental Cu", "solid CaF₂ from the Materials Project", "solid CaS from the Materials Project", "solid Cu₃S₂ (structure by analogy)", "solid NdSF from the Materials Project"]}, "unpaired_electrons_outside_4f_shells": {"+1": 0, "0": 1}}, "ground_state": {"method": "r²SCAN", "program": "our DFT code", "energy_above_hull_meV_per_atom": 3, "magnetic_order": "none"}, "notes_on_the_results": {"notes": ["Aligned by the mean electrostatic potential, HSE06's valence-band top lies 0.68 eV below r²SCAN's, and its conduction-band bottom 0.11 eV above r²SCAN's, whose gap is 2.11 eV with the supercell's settings. Unless it is said below, a deep level stays put while those edges move, so its depth changes by that edge's shift.", "It isn't known whether the defect can turn negative.", "At a charge of +1, it has 4 F at 2.38 Å and 4 S at 2.93 to 2.98 Å, where Ca had 4 F at 2.32 Å and 4 S at 3.01 Å. At a charge of 0 the defect has the localised electron. 35% of its orbital is on one Nd, with 12% on one S and 29% in all on four Cu, up to 4.3 Å away. The Nd's 4 bonds to F, of 2.38 Å, lengthen by 0.06 Å, and its 4 bonds to S, of 2.93 to 2.98 Å, change by between −0.01 and +0.02 Å. Farther out, one S at 4.18 Å moves most, by 0.20 Å.", "At a charge of −1 it or the atoms near it can rearrange, but the best such structure that was found misses being stable by 0.20 eV where it comes nearest: it has 4 F at 2.42 to 2.46 Å, 1 Cu at 2.85 Å and 4 S at 2.96 to 3.01 Å, where Ca had 4 F at 2.32 Å and 4 S at 3.01 Å, and one Cu atom has moved 0.9 Å off its site.", "These energies put the crystal 3 meV per atom above its competing phases of other formulas, which is within the functional's error, so it is taken as level with them, which narrows the chemical potentials' range or fixes them.", "The following capture's numbers are only for information, and aren't settled, since the energy of one of its two charges isn't. At a charge of 0 the defect can capture a hole from the valence-band top, which frees 2.46 eV. The atoms then move, by 2.5 amu^½ Å in mass-weighted distance, and give 0.52 eV to phonons, so the emission peaks at 1.95 eV. Of that relaxation, 0.20 eV is the correction for the cell's size, mostly for the ions' polarisation beyond it. The motion and its forces are only those within the cell. By the forces that set off that motion, the phonons' mean energy is 31 meV, and so the Huang–Rhys factor is 17. That makes the band 0.30 eV wide at half its height in the cold, and 0.41 eV at 300 K. The two states' parabolas cross 1.8 eV up, which is the classical barrier to capture without light. Any error in HSE06's gap passes into these energies.", "The 4f electrons of Nd are held in the core, so any band edge, level or trapping that they would bring is left out. At a charge of −1 the extra electrons spread widely from each of the search's usual starting structures that settled in PBEsol, whose conduction band lies too low. So two distorted starting structures were relaxed again at a k-point where that band lies 0.34 eV higher. The lowest structure that kept those electrons localised was relaxed in r²SCAN at the usual k-point, and kept them there too.", "At a charge of 0 the electron is loosely trapped. In our tests such ones came out up to 1.1 eV deeper than in HSE06, so that charge's energy and levels aren't settled.", "These numbers aren't settled, and are only for information. With the Fermi level at the valence-band top, the formation energy came out at 1.98 eV at a charge of 0. A localised carrier's energy is from an orbital of the distorted cell without it, and moves with its band edge from r²SCAN to HSE06. Counted from the valence-band top, the runs put the level (+1/0) at 2.46 eV.", "F₂ is taken as no richer than at 1000 K and 1 bar, and all else is at 0 K. With the Fermi level less than 0.49 eV above the valence-band top its energy is below zero, so it would form until it had pushed the Fermi level back.", "Only the nearest neighbours are listed, so longer bonds may be left out. HSE06 often makes so wide a gap too narrow, by a few tenths of an eV or, in the widest, by over 2 eV, so levels may lie further from one edge or both than is given, and one just inside the true gap may be missed. The edges' error also passes into the formation energies of charged states, and of those with a shallow or localised carrier."]}, "run_times": {"this_property": ["Our DFT code, r²SCAN single point (8 atoms, 72 k-points): 7 s on 4 vCPUs (AMD EPYC).", "Our DFT code, HSE06 single point (8 atoms, 72 k-points): 14 s on 16 vCPUs (AMD EPYC).", "Our DFT code, r²SCAN single point with band energies (8 atoms, 144 k-points, bands at 4 k-points): 9 s on 4 vCPUs (AMD EPYC).", "Our DFT code, r²SCAN DFPT Γ-point phonons, permittivity and Born charges with their ground state (8 atoms, 128 k-points, further k-points of its own for the field's response): 27 s on 16 vCPUs (AMD EPYC).", "pydefect, finite-size charge corrections, 13 runs: 1 to 4 s each on 4 vCPUs (AMD EPYC), summing to 31 s.", "Its runs, timed or not, include those on the perfect crystal, and any on an element, but not those behind its hull of competing phases."]}}